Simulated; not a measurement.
{"formula": "Sr6Ga5", "space_group": "Immm", "property": "electric field gradients and quadrupole couplings", "method": {"name": "r²SCAN", "program": "dft", "known_error": "In our tests on 74 crystals, none a known magnet or with a U, 83 quadrupole couplings lay typically 10% from the measured ones, but small ones can be far off, and in four salts with nearly degenerate d orbitals Fe's Mössbauer splittings were mostly 1.6 to 3 times too large."}, "notes": ["The gradients are for atoms at rest. Vzz is the tensor's principal value of largest size. A coupling is the size of eQVzz/h, for the isotope's tabulated quadrupole moment Q (Stone, IAEA, INDC(NDS)-0833, 2021). A site's number counts its element's sites in the structure's order.", "The gradients are those of the magnetic state, whose order, uneven filling of the orbitals or slight distortion can give a site a gradient or an asymmetry that the structure's symmetry forbids. Where it makes a site's atoms differ, the largest is given. An NQR line leaves out the hyperfine field of that order, which would split it."], "caution": "Some of these results are doubtful; see the notes after them.", "values": {"sites": {"Sr1": {"Vzz_1e21_V_per_m2": -1.54, "asymmetry": 0.8, "isotope": "87Sr", "quadrupole_coupling_size_MHz": 11.3, "highest_NQR_line_MHz": 1.79}, "Sr2": {"Vzz_1e21_V_per_m2": 2.47, "asymmetry": 0.46, "isotope": "87Sr", "quadrupole_coupling_size_MHz": 18.2, "highest_NQR_line_MHz": 2.98}, "Ga1": {"Vzz_1e21_V_per_m2": -6.91, "asymmetry": 0.28, "Vzz_axis": "along b", "isotope": "69Ga", "quadrupole_coupling_size_MHz": 28.6, "highest_NQR_line_MHz": 14.5}, "Ga2": {"Vzz_1e21_V_per_m2": -0.97, "asymmetry": 0.25, "Vzz_axis": "along b", "isotope": "69Ga", "quadrupole_coupling_size_MHz": 4.02, "highest_NQR_line_MHz": 2.03}, "Ga3": {"Vzz_1e21_V_per_m2": 2.64, "asymmetry": 0.88, "Vzz_axis": "along b", "isotope": "69Ga", "quadrupole_coupling_size_MHz": 10.9, "highest_NQR_line_MHz": 6.12}}}, "structure": {"cell": {"a": 5.476, "b": 7.821, "c": 16.458}, "sites": [["Sr", "4g", 0, 0.2462, 0], ["Sr", "8l", 0, 0.2505, 0.3351], ["Ga", "2b", 0, 0.5, 0.5], ["Ga", "4i", 0, 0, 0.1712], ["Ga", "4j", 0.5, 0, 0.3291]], "relaxed_in": "r²SCAN", "starting_structure": "a guess, made by putting other elements into a known structure and scaling its cell"}, "ground_state": {"method": "r²SCAN", "program": "dft", "energy_above_hull_meV_per_atom": 110, "magnetic_order": "ferrimagnetic"}, "notes_on_the_results": {"notes": ["At Ga2, a coarser mesh of k-points changes the gradient by 14%.", "By Löwdin's projections, Ga1's p orbital along the axis of Vzz holds 0.96 electrons, and the two across it 0.69 each on average; Ga2's p orbital along the axis of Vzz holds 0.70 electrons, and the two across it 0.67 each on average; Ga3's p orbital along the axis of Vzz holds 0.69 electrons, and the two across it 0.78 each on average. These counts move charge from anions to cations, so they compare only between sites with like neighbours, and to about 0.03 electron. In our tests such counts followed large changes of a gradient, but not always those of about 10%.", "At Sr1 and Sr2, a coarser mesh of k-points may change the gradient by up to a quarter, or by 0.04 × 10²¹ V/m² where it is small.", "Where the asymmetry is near 1, Vzz's sign and axis say little.", "The remaining notes are on the crystal's structure and ground state.", "DFT often gives a metal weak moments that the real one lacks, so this one's may not be real."]}, "run_times": {"this_property": ["r²SCAN single point with electric field gradients, 2 runs (11 atoms, spin-polarised): 30 s (243 k-points) and 57 s (540 k-points) on 16 vCPUs (AMD EPYC).", "r²SCAN single point (11 atoms, 243 k-points, spin-polarised): 44 s on 16 vCPUs (AMD EPYC).", "Together these used 35 vCPU-minutes."]}}